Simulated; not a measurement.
{"formula": "SrIrAl4", "space_group": "Cmcm", "property": "optical response and colour of a metal", "method": {"name": "r²SCAN", "program": "dft", "known_error": "In our tests on 21 metals, its reflectance near 633 nm missed the measured one by 4 percentage points in the median, but by 19 to 28 in copper, TiN and AuAl₂, and in an earlier test by 38 in VN."}, "notes": ["The spectrum is that of independent particles, without local fields or spin–orbit coupling. The free electrons' damping isn't calculated, but taken as 0.1 eV. The transitions between bands are smeared by 0.1 eV, and their lifetimes, which would smooth peaks and dips, are left out.", "A reflectance is a flat surface's at normal incidence, and the colour is that of its mirror reflection in daylight. They and ε are means over polarisations. The film is free-standing and has that mean ε, and the sunlight is AM1.5G. The sphere is far smaller than the wavelength, and a value for a range is a mean over photon energy. The dip is the lowest clear local minimum from 390 to 750 nm, and its place is only rough.", "The lowest plasmon is taken as the first energy at which ε₁ rises through zero with an ε₂ under 2, or under 5 if that zero is sharp. The strongest peak of energy loss can lie far higher. Over 8 eV ε₁ often grazes zero, so the plasmon can be many eV wide, and another zero could have counted. Its energy hasn't been tested against measurement."], "values": {"unscreened_plasma_energy_of_free_electrons_eV": 4.52, "least_unscreened_plasma_energy_over_polarisations_eV": 3.42, "polarisation_of_plasmon_and_onset": "along a", "lowest_plasmon_eV": 14.88, "interband_onset_eV": null, "reflectance_percent": {"450 nm": 55, "550 nm": 57, "633 nm": 64, "650 nm": 65}, "permittivity_at_633_nm": {"ε1": -8.7, "ε2": 15}, "dip_in_reflectance": {"wavelength_nm": 400, "reflectance_percent": 51}, "interband_ε2": {"0.5 eV": 72, "0.75 eV": 60, "1 eV": 44, "1.25 eV": 34, "1.5 eV": 24, "2 eV": 14, "3 eV": 11, "5 eV": 5.0}, "plasmonic_quality_−ε1/ε2_at_633_nm": 0.57, "colour_CIELAB": {"L*": 81, "a*": 4, "b*": 4, "C*": 5}, "sunlight_absorbed_by_an_opaque_piece_percent": 34, "daylight_through_a_10_nm_film_percent": 31, "width_of_hyperbolic_range_eV": 0.0, "absorption_of_a_small_sphere_in_water_um2_per_um3": {"400 to 700 nm": 19, "700 to 1350 nm": 4.4}, "mean_interband_ε2_from_800_to_2500_nm": 45}, "structure": {"cell": {"a": 4.217, "b": 16.454, "c": 6.857}, "sites": [["Sr", "4c", 0, 0.3814, 0.25], ["Ir", "4c", 0, 0.7233, 0.25], ["Al", "4a", 0, 0, 0], ["Al", "4c", 0, 0.576, 0.25], ["Al", "8f", 0, 0.1927, 0.0552]], "relaxed_in": "r²SCAN", "starting_structure": "a calculated one from the Alexandria database"}, "ground_state": {"method": "r²SCAN", "program": "dft", "energy_above_hull_meV_per_atom": 106, "magnetic_order": "none"}, "notes_on_the_results": {"notes": ["The free electrons' plasma energy is 4.52 eV (5.8 along a, 3.4 along b and 4.0 along c). The plasmon is given for light polarised along a, where the crystal conducts best. With the transitions between bands, the lowest plasmon lies at 14.88 eV, where that polarisation's ε₁ rises through zero and ε₂, with the free electrons' part, is 0.47.", "For light polarised along a, the ε₂ of the transitions between bands is already over 1 at 0.3 eV, the lowest energy that is looked at, so no onset is given. A clear window, in which it stays under 1 just above the plasmon, is looked for only where the plasmon lies under 5 eV.", "At 633 nm, by axis, ε is −14 + 11i along a, −0.60 + 17i along b and −12 + 18i along c. Depending on the polarisation, it reflects 74% along a, 52% along b and 67% along c, a contrast of 22 points.", "The absorption of a small sphere of it in water has no strong, clear peak between 0.5 and 5 eV, but rises to 98 μm² per μm³ by 5 eV. The sphere's plasmon needs ε₁ near −3.5 and a small ε₂.", "From 2.14 eV to 2.73 eV, ε₁ is negative for one polarisation and positive for another. But to count as hyperbolic it has to be larger in size than ε₂ in both, and no such range is 0.05 eV wide. Within that stretch it comes nearest at 2.36 eV, where ε is −7.2 + 9.8i along a, 2.9 + 15i along b and −5.8 + 14i along c.", "The remaining notes are on the crystal's structure and ground state.", "Another structure of this formula, one built by analogy with a form of SrIrIn₄, in space group Pmma, lies 92 meV per atom below the crystal."]}, "run_times": {"this_property": ["r²SCAN single point with independent-particle optics (12 atoms, 320 k-points, 80-point k-mesh for the optics, 131 bands, k·p interpolation between the k-points): 80 s on 4 vCPUs (AMD EPYC)."]}}